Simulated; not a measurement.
{"formula": "BiGaTe", "space_group": "Cm", "property": "relaxed structure and formation energy", "method": {"name": "r²SCAN+rVV10", "program": "our DFT code", "known_error": "On layered crystals in our tests, it missed measured formation enthalpies by 0.08 eV per atom and volumes by 1.9% on average. Its competing phases and elements may have used any of our builds. Put on one zero, their energies agreed within 0.13 meV per atom in nine of ten, but about one magnetic run in fifty ended in another state."}, "notes": ["A learned potential took the relaxation's first steps, and DFT finished it. No distortion of lower symmetry was looked for, except any that an order of spins or orbitals brings, so the crystal may be unstable against one.", "The values with spin–orbit coupling rest on a further run, with no atom moved. All the others leave it out. In our tests on six compounds, our DFT code and VASP differed by 0.01 eV per atom on average in the coupling's effect on the formation energy.", "The hull is built from a list of measured and predicted phases of these elements, in the same method. Most of those were relaxed by a learned potential and then loosely by DFT, which in a few left the potential's cell as it was.", "Without spin–orbit coupling, which lowers free atoms of Tl, Pb, Bi and Po, the cohesive energy is too high.", "A label such as Bi1 counts that element's sites, in the structure's order.", "The formation energy is relative to rhombohedral Bi, α-Ga and trigonal Te.", "Our list of phases has no other structure of this formula, so none was compared.", "Its two gaps alone don't show whether spin–orbit coupling has inverted the bands.", "Without spin–orbit coupling, the gap in r²SCAN+rVV10 of a compound of Pb, Bi or Po can be far wider than the real one, as it is in PbTe and Bi₂Te₃.", "With spin–orbit coupling a gap in r²SCAN+rVV10 is usually too narrow, unless the bands are inverted, so it needn't be nearer the real one than the gap without."], "values": {"formation_energy_eV_per_atom": -0.226, "energy_above_hull_meV_per_atom": 52, "cohesive_energy_eV_per_atom": 2.92, "band_gap_eV": 1.18, "gap_is_direct": false, "least_direct_gap_eV": 1.25, "density_g_per_cm3": 6.44, "volume_Å3_per_atom": 34.91, "magnetic_order": "none", "formation_energy_with_spin_orbit_eV_per_atom": -0.209, "band_gap_with_spin_orbit_eV": 0.59, "least_direct_gap_with_spin_orbit_eV": 0.61, "dimensions_of_bonding": 2, "is_polar": true, "nearest_neighbours_Å": {"Ga–Te": 2.66, "Bi–Ga": 2.71}, "neighbours": {"Bi1": "1 Ga at 2.74 Å and 2 Bi at 3.00 Å", "Bi2": "1 Ga at 2.71 Å and 2 Bi at 3.00 Å", "Ga1": "3 Te (1 at 2.66 and 2 at 2.69 Å) and 1 Bi at 2.74 Å [GaTe₃Bi tetrahedron, angles 98 to 121°]", "Ga2": "3 Te (1 at 2.66 and 2 at 2.68 Å) and 1 Bi at 2.71 Å [GaTe₃Bi tetrahedron, angles 98 to 120°]", "Te1": "3 Ga (1 at 2.66 and 2 at 2.68 Å) [TeGa₃ trigonal pyramid]", "Te2": "3 Ga (1 at 2.66 and 2 at 2.69 Å) [TeGa₃ trigonal pyramid]"}, "shortest_distances_of_other_pairs_Å": {"Ga–Ga": 3.74}, "lowest_mixture_of_other_formulas": [{"formula": "GaTe", "space_group": "C2/m", "share_of_atoms": 0.667, "formation_energy_eV_per_atom": -0.416, "structure_is_from": "the Materials Project"}, {"formula": "Bi", "share_of_atoms": 0.333}], "energy_above_that_mixture_meV_per_atom": 52}, "structure": {"cell": {"a": 16.307, "b": 4.151, "c": 6.856, "beta": 115.49}, "sites": [["Bi", "2a", 0, 0, 0], ["Bi", "2a", 0.4931, 0, 0.678], ["Ga", "2a", 0.1836, 0, 0.2512], ["Ga", "2a", 0.674, 0, 0.7872], ["Te", "2a", 0.2502, 0, 0.6809], ["Te", "2a", 0.7798, 0, 0.2101]], "relaxed_in": "r²SCAN+rVV10", "before_relaxation": {"source": "a calculated one from the Alexandria database", "space_group": "Cm", "cell": {"a": 16.716, "b": 4.222, "c": 7, "beta": 114.68}, "sites": [["Bi", "2a", 0, 0, 0], ["Bi", "2a", 0.4928, 0, 0.6838], ["Ga", "2a", 0.1807, 0, 0.2466], ["Ga", "2a", 0.6712, 0, 0.784], ["Te", "2a", 0.2457, 0, 0.6725], ["Te", "2a", 0.7749, 0, 0.2013]]}}, "notes_on_the_results": {"notes": ["Through its 3 Te, each Ga shares corners with 6 Ga (Ga–Te–Ga 89 to 107°). That count leaves out Bi.", "The strongest bonds, judged by their lengths, form layers, and the shortest contact between those is Bi–Te at 3.97 Å.", "No moments survive from a start with parallel spins.", "The band gap is indirect, from a point near k = (0.34, 0, −0.39) to a point near k = (0.49, 0, −0.52). At their nearest, the two edges' k-points lie 0.12 Å⁻¹ apart. The least direct gap lies at a point near k = (0.45, 0, −0.48). Here k is in the reciprocal axes of the conventional cell."]}, "run_times": {"relaxation_and_ground_state": ["The learned potential PET-MAD, first guess at the structure, which DFT may not use (6 atoms): 12 s on 4 vCPUs (AMD EPYC).", "Our DFT code, r²SCAN+rVV10 single point, 2 runs (6 atoms): 6 s (36 k-points) and 13 s (48 k-points, spin-polarised) on 4 vCPUs (AMD EPYC).", "Our DFT code, r²SCAN+rVV10 relaxation (6 atoms, 48 k-points, 8 steps): 27 s on 4 vCPUs (AMD EPYC).", "Our DFT code, r²SCAN+rVV10 relaxation (6 atoms, 200 k-points, 7 steps): 19 s on 16 vCPUs (AMD EPYC).", "Our DFT code, r²SCAN+rVV10 single point with band energies, 4 runs (6 atoms, 48 k-points): from 13 s (bands at 26 k-points) to 20 s (bands at 67 k-points) on 4 vCPUs (AMD EPYC), summing to 66 s.", "Our DFT code, r²SCAN+rVV10+SOC single point with band energies, 2 runs (6 atoms, 36 k-points): 8 s (bands at 11 k-points) and 17 s (with a search for the band edges over many further k-points) on 16 vCPUs (AMD EPYC).", "Together these used 20 vCPU-minutes."]}}